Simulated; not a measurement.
{"formula": "AgNiSnS4", "space_group": "Imma", "property": "orbital make-up of the electronic states", "method": {"name": "r²SCAN, with Löwdin's projections of the states", "program": "our DFT code", "known_error": "In our tests on 61 crystals, our DFT code and VASP agreed within 0.05 eV on a centre and 1 point on a share nine times in ten, but another choice of orbitals often changes a share by 10 to 60% of itself, and typically moves a centre by 0.1 eV, or by 0.3 for an early metal's d and 0.7 for a metal's p."}, "notes": ["Our DFT code projects the states on free atoms' orbitals, made orthogonal by Löwdin's method, and our own script averages over energy, so counts and shares are approximate.", "A shell's centre is the mean energy of the middle 80% of its filled states, over all its element's atoms, and its marks are the means around their 10% and 90% points. Its count includes its share of the bonds, so a formally empty shell has one too.", "Energies are from the Fermi level, and states are counted down to −12 eV, or −17 for Sn 5s, Sn 5p and S 3p. A shell may have gaps between its marks, so its centre is a mean and needn't be a level. Weight in a distant band can pull a mark far out, and the centre too.", "Densities of states are of both spins, and are converged to about 5%, except beside narrow peaks and in dips. Those at the Fermi level are averaged over about 0.1 eV, so beside a steep edge they take in its tail.", "The rest of the states lies in shells that aren't named, such as most elements' outer s, or in no orbital, as between the atoms. Most metals' empty p shells aren't projected on, so their neighbours' counts and shares take in part of that weight.", "These states are calculated without spin–orbit coupling, which would split Sn 5p.", "The remaining notes are on the crystal's structure and ground state.", "Without a U, r²SCAN can turn an insulating sulfide or selenide with moments into a metal, as r²SCAN did GaV₄S₈ in our tests, though most such metals had no gap in HSE06 either.", "r²SCAN can give a metal moments that are too large, or that the real one lacks, and can choose the wrong order."], "structure": {"cell": {"a": 7.213, "b": 7.527, "c": 10.208}, "sites": [["Ag", "4e", 0, 0.25, 0.6467], ["Ni", "4c", 0.25, 0.25, 0.25], ["Sn", "4a", 0, 0, 0], ["S", "8h", 0, 0.04, 0.246], ["S", "8i", 0.2435, 0.25, 0.0207]], "relaxed_in": "r²SCAN", "starting_structure": "a calculated one from the Alexandria database"}, "values": {"filled_shells": {"Ag 4d": {"electrons_per_atom": 9.7, "centre_eV": -3.72, "lower_mark_eV": -5.1, "upper_mark_eV": -1.7}, "Ni 3d": {"electrons_per_atom": 8.5, "centre_eV": -2.74, "lower_mark_eV": -4.6, "upper_mark_eV": -1.5}, "Sn 5s": {"electrons_per_atom": 1.2, "centre_eV": -8.41, "lower_mark_eV": -14.4, "upper_mark_eV": -4.5}, "Sn 5p": {"electrons_per_atom": 2.0, "centre_eV": null, "lower_mark_eV": null, "upper_mark_eV": -2.2}, "S 3p": {"electrons_per_atom": 4.7, "centre_eV": -3.36, "lower_mark_eV": -6.0, "upper_mark_eV": -0.8}}, "states_at_the_fermi_level_per_eV_per_atom": 0.26, "mean_states_per_eV_per_atom_in_ranges_from_the_fermi_level": {"−1.5 to 0 eV": 0.54, "−0.3 to 0 eV": 0.22, "0 to 0.3 eV": 0.33, "0 to 1.5 eV": 0.29}, "shares_at_the_fermi_level_percent": {"S 3p": 67, "Ni 3d": 22, "Ag 4d": 6, "Sn 5p": 1, "the rest": 4}, "states_at_the_fermi_level_per_eV_per_atom_of_its_element": {"Ag 4d": 0.11, "Ni 3d": 0.4, "Sn 5s": 0.008, "Sn 5p": 0.022, "S 3p": 0.3}}, "ground_state": {"method": "r²SCAN", "program": "our DFT code", "energy_above_hull_meV_per_atom": 47, "magnetic_order": "ferromagnetic"}, "notes_on_the_results": {"notes": ["Part of Sn 5p lies far down, among the s bands, which pull its lower mark down to −13.7 eV, and can pull its centre too, which comes out at −6.76 eV, so neither is given as a value.", "Within 1.5 eV of the Fermi level the density of states, per eV and atom and averaged over about 0.1 eV, is highest (0.80) at −0.65 eV. Within 1.5 eV of the Fermi level it is lowest (0.076) at +0.55 eV."]}, "run_times": {"this_property": ["Our DFT code, r²SCAN single point with density of states (14 atoms, 6×6×6 k-mesh, 11×11×11 k-mesh for the density of states, spin-polarised): 76 s on 16 vCPUs (AMD EPYC)."]}}